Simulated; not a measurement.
{"formula": "GdSb2", "space_group": "Cmce", "property": "magnetic ground state among collinear orders", "method": {"name": "r²SCAN+rVV10", "program": "dft", "known_error": "On compounds whose moments are Gd's in our tests, it told rightly whether a magnet has a net moment or is an antiferromagnet in 74 of 88, and gave a net moment to 14 of the 68 antiferromagnets. Its competing phases and elements may have used one too. Put on one zero, their energies agreed within 0.13 meV per atom in nine of ten, but about one magnetic run in fifty ended in another state."}, "notes": ["The moments are spins alone, and a site's is that within a sphere whose radius is about 0.4 of its atom's shortest bond.", "The values with spin–orbit coupling rest on a further run, with no atom moved and the spins started along c. All the others leave it out."], "caution": "Some of these results are doubtful; see the notes after them.", "values": {"magnetic_order": "antiferromagnetic", "kind_of_order_is_decided_in_this_method": true, "net_moment_μB_per_formula_unit": 0.0, "site_moments_μB": {"Gd": [7.1, -7.1]}, "with_spin_orbit": {"sizes_of_spin_moments_μB": {"Gd": 7.07}}, "without_it_on_the_same_k_points": {"sizes_of_spin_moments_μB": {"Gd": 7.1}}, "list_of_orders": [{"order": "the ground state's order (spins opposed in half of the Gd–Gd pairs at 4.31 Å, none at 4.33 Å, 2/3 at 5.87 Å and half at 5.89 Å)", "energy_meV_per_magnetic_atom": -13.5}, {"order": "spins opposed in half of the Gd–Gd pairs at 4.31 Å, all at 4.33 Å, 1/3 at 5.87 Å and half at 5.89 Å", "energy_meV_per_magnetic_atom": -11.3}, {"order": "spins opposed in none of the Gd–Gd pairs at 4.31 Å, all at 4.33 Å, all at 5.87 Å and all at 5.89 Å", "energy_meV_per_magnetic_atom": -10.9}, {"order": "spins opposed in all of the Gd–Gd pairs at 4.31 Å, all at 4.33 Å, 1/3 at 5.87 Å and all at 5.89 Å", "energy_meV_per_magnetic_atom": -7.6}, {"order": "parallel spins", "energy_meV_per_magnetic_atom": 0}]}, "structure": {"cell": {"a": 6.162, "b": 6.027, "c": 18.042}, "sites": [["Gd", "8f", 0, 0.1435, 0.1104], ["Sb", "8e", 0.25, 0.3763, 0.25], ["Sb", "8f", 0, 0.1383, 0.4367]], "relaxed_in": "r²SCAN+rVV10", "starting_structure": "a calculated one from the Open Quantum Materials Database"}, "ground_state": {"method": "r²SCAN+rVV10", "program": "dft", "energy_above_hull_meV_per_atom": 14}, "notes_on_the_results": {"notes": ["By their coarse meshes of k-points, the list's energies can be several meV off.", "Spins are opposed in half of the Gd–Gd pairs at 4.31 Å and in none at 4.34 Å.", "This is the lowest state found from 11 collinear starts. The list's distances and energies, per Gd, are from rougher runs with fewer k-points, on the structure relaxed from parallel spins. With the two compared states relaxed and with the full k-points, this state lies 13.6 meV per Gd below parallel spins. The list leaves out further states, from −7.1 up.", "r²SCAN+rVV10 can choose the wrong magnetic order in a metal."]}}